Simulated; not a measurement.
{"formula": "Sr3AlSb3", "space_group": "Cmce", "property": "electric field gradients and quadrupole couplings", "method": {"name": "r²SCAN+rVV10", "program": "dft", "known_error": "In our tests on 74 crystals, 83 quadrupole couplings of various elements lay typically 10% from the measured ones, and within 25% four times in five, though small ones can be far off."}, "notes": ["The gradients are for atoms at rest. Vzz is the tensor's principal value of largest size. A coupling is the size of eQVzz/h, for the isotope's tabulated quadrupole moment Q (Stone, IAEA, INDC(NDS)-0833, 2021). A site's number counts its element's sites in the structure's order.", "Spin–orbit coupling is left out, which can move the gradients at and beside Sb. In our tests it moved some heavy elements' by next to nothing, and Bi's in Bi₂Se₃ by over half.", "The remaining notes are on the crystal's structure and ground state.", "Without spin–orbit coupling, a narrow gap in r²SCAN+rVV10 of a compound of Sb, Te, Hg or Tl can be too wide as well as too narrow.", "With spin–orbit coupling a gap in r²SCAN+rVV10 is usually too narrow, so it needn't be nearer the real one than the gap without."], "caution": "The crystal's structure or ground state is in some doubt; see the notes after the results.", "structure": {"cell": {"a": 20.419, "b": 6.906, "c": 13.525}, "sites": [["Sr", "8f", 0, 0.1888, 0.1466], ["Sr", "16g", 0.1758, 0.1968, 0.8702], ["Al", "8d", 0.4138, 0, 0], ["Sb", "8f", 0, 0.2126, 0.3929], ["Sb", "16g", 0.1605, 0.2114, 0.6223]], "relaxed_in": "r²SCAN+rVV10", "starting_structure": "a calculated one from the Materials Project"}, "values": {"sites": {"Sr1": {"Vzz_1e21_V_per_m2": -2.81, "asymmetry": 0.76, "isotope": "87Sr", "quadrupole_coupling_size_MHz": 20.7, "highest_NQR_line_MHz": 3.28}, "Sr2": {"Vzz_1e21_V_per_m2": 2.04, "asymmetry": 0.72, "isotope": "87Sr", "quadrupole_coupling_size_MHz": 15.0, "highest_NQR_line_MHz": 2.4}, "Al": {"Vzz_1e21_V_per_m2": -0.72, "asymmetry": 0.41, "isotope": "27Al", "quadrupole_coupling_size_MHz": 2.54, "highest_NQR_line_MHz": 0.739}, "Sb1": {"Vzz_1e21_V_per_m2": -15.2, "asymmetry": 0.6, "Vzz_axis": "at 89° to its shortest bond (to Al)", "isotope": "121Sb", "quadrupole_coupling_size_MHz": 199, "highest_NQR_line_MHz": 56.2}, "Sb2": {"Vzz_1e21_V_per_m2": 16.5, "asymmetry": 0.34, "Vzz_axis": "towards a neighbouring Al", "isotope": "121Sb", "quadrupole_coupling_size_MHz": 217, "highest_NQR_line_MHz": 63.7}}}, "ground_state": {"method": "r²SCAN+rVV10", "program": "dft", "energy_above_hull_meV_per_atom": 0, "magnetic_order": "none"}, "notes_on_the_results": {"notes": ["By Löwdin's projections, Sb1's p orbital along the axis of Vzz holds 1.44 electrons, and the two across it 1.22 each on average; Sb2's p orbital along the axis of Vzz holds 1.16 electrons, and the two across it 1.41 each on average. These counts move charge from anions to cations, so they compare only between sites with like neighbours, and to about 0.03 electron. In our tests such counts followed large changes of a gradient, but not always those of about 10%.", "The remaining notes are on the crystal's structure and ground state.", "The ground state's band edges weren't searched for again with spin–orbit coupling, so its gap with that may be too wide."]}, "run_times": {"this_property": ["r²SCAN+rVV10 single point with electric field gradients (28 atoms, 48 k-points): 22 s on 16 vCPUs (AMD EPYC).", "r²SCAN+rVV10 single point (28 atoms, 48 k-points): 34 s on 16 vCPUs (Intel Xeon).", "Together these used 15 vCPU-minutes."]}}